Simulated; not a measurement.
{"formula": "Ge5Si11", "space_group": "Cm", "property": "point defect", "of": {"defect": "Si vacancy", "site": ["Si", "2a", 0.9959, 0, 0.4966]}, "method": {"name": "r²SCAN supercell at one k-point, searched from several starting structures in PBEsol, corrected for its size, and set against HSE06's band edges", "program": "VASP 6.6.1, with our DFT code for the band edges and the permittivity, and pydefect 0.10.1 for the correction"}, "notes": ["Charges from +2 to −4 were calculated, in a supercell of 96 atoms whose images lie 11.7 Å apart. There, at one mean-value k-point, away from Γ, VASP relaxed 24 defect structures with PBEsol, and then, with r²SCAN, the best at each charge that the defect held. A relaxation stops, often at its first step in the second functional, once it is predicted to gain under 4 meV more in the first or 8 meV in the second, and that gain is counted. One that runs out of steps may have up to 50 meV left. The size correction (after Kumagai and Oba) uses a static permittivity of 12.6 to 12.7 by axis. Of three sites it is on the one that is lowest at a charge of 0, by 0.33 and 0.46 eV in PBEsol. Its other charges were started only there, and on another site its levels may differ. Of the 22 sites that Si has, only three were calculated."], "caution": "Some of these results are doubtful; see the notes after them.", "values": {"host_band_gap_eV": 1.05, "stable_charges": [0, -1, -2], "transition_levels": [{"charges": "0/-1", "above_valence_band_eV": 0.58, "below_conduction_band_eV": 0.47}, {"charges": "-1/-2", "above_valence_band_eV": 0.92, "below_conduction_band_eV": 0.13}], "formation_energy_with_fermi_level_at_valence_band_top_eV": {"+2": 4.14, "+1": 3.58, "0": 3.35, "-1": 3.93, "-2": 4.85, "-3": 6.31}, "formation_energy_with_fermi_level_in_mid_gap_eV": 3.35, "growth_for_these_energies": {"favours_the_defect": "most", "chemical_potentials_from_elements_at_0_K_eV": {"Si": 0.0}, "in_equilibrium_with": ["the phases into which the crystal would decompose, in its place", "elemental Si"]}, "unpaired_electrons": {"0": 2, "-1": null, "-2": null}, "capture_of_a_carrier": {"charge_before": -1, "captures": "hole", "zero_phonon_line_eV": 0.58, "relaxation_energy_eV": 0.21, "mean_phonon_energy_meV": 22, "huang_rhys_factor": 9.7, "classical_barrier_to_nonradiative_capture_eV": 0.16, "emission_peak_if_radiative_eV": 0.37, "emission_width_at_300_K_eV": 0.25}}, "structure": {"cell": {"a": 27.809, "b": 3.895, "c": 13.492, "beta": 113.83}, "sites": [["Ge", "2a", 0, 0, 0], ["Ge", "2a", 0.028, 0, 0.3565], ["Ge", "2a", 0.1241, 0, 0.4375], ["Ge", "2a", 0.4036, 0, 0.1725], ["Ge", "2a", 0.528, 0, 0.6073], ["Ge", "2a", 0.6534, 0, 0.0443], ["Ge", "2a", 0.7478, 0, 0.6263], ["Ge", "2a", 0.7795, 0, 0.4808], ["Ge", "2a", 0.8702, 0, 0.0582], ["Ge", "2a", 0.9038, 0, 0.9169], ["Si", "2a", 0.0295, 0, 0.8557], ["Si", "2a", 0.1222, 0, 0.9321], ["Si", "2a", 0.1537, 0, 0.7935], ["Si", "2a", 0.1549, 0, 0.2944], ["Si", "2a", 0.2475, 0, 0.3697], ["Si", "2a", 0.2467, 0, 0.8731], ["Si", "2a", 0.279, 0, 0.2312], ["Si", "2a", 0.2797, 0, 0.7366], ["Si", "2a", 0.372, 0, 0.3137], ["Si", "2a", 0.3721, 0, 0.8071], ["Si", "2a", 0.4039, 0, 0.6694], ["Si", "2a", 0.497, 0, 0.7498], ["Si", "2a", 0.4976, 0, 0.2463], ["Si", "2a", 0.5304, 0, 0.1109], ["Si", "2a", 0.623, 0, 0.1881], ["Si", "2a", 0.6228, 0, 0.6863], ["Si", "2a", 0.6539, 0, 0.5482], ["Si", "2a", 0.7482, 0, 0.1236], ["Si", "2a", 0.7762, 0, 0.9805], ["Si", "2a", 0.8741, 0, 0.5619], ["Si", "2a", 0.9033, 0, 0.4206], ["Si", "2a", 0.9959, 0, 0.4966]], "relaxed_in": "r²SCAN", "starting_structure": "a calculated one from the Open Quantum Materials Database"}, "ground_state": {"method": "r²SCAN", "program": "our DFT code", "energy_above_hull_meV_per_atom": 7, "magnetic_order": "none"}, "notes_on_the_results": {"notes": ["Aligned by the mean electrostatic potential, HSE06's valence-band top lies 0.22 eV below r²SCAN's, and its conduction-band bottom 0.11 eV above r²SCAN's, whose gap is 0.72 eV with the supercell's settings. Unless it is said below, a deep level stays put while those edges move, so its depth changes by that edge's shift.", "No positive state was found to be stable in the gap (though the crossing (+1/0) lies only 0.23 eV inside the valence band).", "At a charge of 0, with two unpaired electrons and 49% of the atoms' spin on one Ge and one Si, its nearest Si (at first 2.36 Å away) moves by under 0.05 Å on average, and its 3 nearest Ge (at first 2.40 Å away) move by up to 0.3 Å inwards. At a charge of −1, with one unpaired electron and 38% of the atoms' spin on one Si, its nearest Si (at first 2.36 Å away) moves about 0.15 Å inwards, and its 3 nearest Ge (at first 2.40 Å away) move about 0.3 Å inwards. At a charge of −2, with two unpaired electrons and 46% of the atoms' spin on two Ge and one Si, its nearest Si (at first 2.36 Å away) moves about 0.2 Å inwards, and its 3 nearest Ge (at first 2.40 Å away) move about 0.35 Å inwards.", "These energies put the crystal 7 meV per atom above its competing phases of other formulas, which is within the functional's error, so it is taken as level with them, which narrows the chemical potentials' range or fixes them.", "At a charge of −1 the defect can capture a hole from the valence-band top, which frees 0.58 eV. The atoms then move, by 3.5 amu^½ Å in mass-weighted distance, and give 0.21 eV to phonons, so the emission peaks at 0.37 eV. By the forces that set off that motion, the phonons' mean energy is 22 meV, and so the Huang–Rhys factor is 9.7. That makes the band 0.16 eV wide at half its height in the cold, and 0.25 eV at 300 K. The two states' parabolas cross 0.16 eV up, which is the classical barrier to capture without light. Any error in HSE06's gap passes into these energies. Stiff modes rule the phonons' mean energy, so the Huang–Rhys factor is a lower bound. In our tests in GaN, this method's emission peaks were 0.15 to 0.9 eV too low.", "The spin isn't settled, since with three unpaired electrons the charge of −1 lies only about 0.02 eV higher than with one; and with no unpaired electrons the charge of −2 lies only about 0.01 eV higher than with two. That near the conduction-band bottom, and at so high a charge, (−1/−2) may not lie in the gap at all, given the error of the correction for the cell's size.", "These numbers aren't settled, and are only for information. With the Fermi level at the valence-band top, the formation energy came out at 8.03 eV at a charge of −4.", "At a charge of +2, +1 and −3, where it isn't stable, the last carriers may be the band's own, which only so small a cell holds near the defect. Each charge's spin was chosen at a k-point that splits degenerate levels, and in PBEsol unless another came close there, so a higher one may be the true one.", "The remaining notes are on the crystal's structure and ground state.", "At its size, the gap in r²SCAN is typically 20 to 40% too narrow, by our tests, and can be under half the real one."], "on_the_method": {"known_error": "This sort of defect wasn't checked systematically, but donors' levels deeper than 0.1 eV were 0.4 eV from measured ones on average, and anion vacancies' 0.6 eV; formation energies were 0.5 eV off for Schottky and Frenkel pairs, nearly all in halides, and a like calculation of neutral oxygen vacancies was 0.8 eV off."}}, "run_times": {"this_property": ["Our DFT code, r²SCAN single point (32 atoms, 20 k-points): 22 s on 4 vCPUs (AMD EPYC).", "Our DFT code, HSE06 single point with band energies (32 atoms, 20 k-points, bands at 3 k-points): 5.2 min on 32 vCPUs (AMD EPYC).", "Our DFT code, r²SCAN single point with band energies (32 atoms, 48 k-points, bands at 4 k-points): 17 s on 16 vCPUs (AMD EPYC).", "Our DFT code, r²SCAN DFPT Γ-point phonons, permittivity and Born charges with their ground state (32 atoms, 80 k-points, further k-points of its own for the field's response): 23 min on 16 vCPUs (AMD EPYC).", "pydefect, finite-size charge corrections, 27 runs: 2 to 4 s each on 4 vCPUs (AMD EPYC), summing to 82 s.", "Its runs, timed or not, include those on the perfect crystal, and any on an element, but not those behind its hull of competing phases."]}}